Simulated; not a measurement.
{"formula": "BaLa2F8", "space_group": "C2/m", "property": "orbital make-up of the electronic states", "method": {"name": "r²SCAN, with Löwdin's projections of the states", "program": "our DFT code", "known_error": "In our tests on 61 crystals, our DFT code and VASP agreed within 0.05 eV on a centre and 1 point on a share nine times in ten, but another choice of orbitals often changes a share by 10 to 60% of itself, and typically moves a centre by 0.1 eV, or by 0.3 for an early metal's d and 0.7 for a metal's p."}, "notes": ["Our DFT code projects the states on free atoms' orbitals, made orthogonal by Löwdin's method, and our own script averages over energy, so counts and shares are approximate.", "A shell's centre is the mean energy of the middle 80% of its filled states, over all its element's atoms, and its marks are the means around their 10% and 90% points. Its count includes its share of the bonds, so a formally empty shell has one too.", "What a shell has below the lowest energy that is counted, as in the 2s bands of N, O and F, is left out, so its count can be short.", "Energies are from the valence-band top, and states are counted down to −12 eV, or −17 for Ba 5p. A shell may have gaps between its marks, so its centre is a mean and needn't be a level. Weight in a distant band can pull a mark far out, and the centre too.", "The shares of the highest filled and the lowest empty state are means over any states that are degenerate with them. Those within 0.3 eV can differ, since a flatter band nearby can outweigh that state.", "The rest of the states lies in shells that aren't named, such as most elements' outer s, or in no orbital, as between the atoms. Most metals' empty p shells aren't projected on, so their neighbours' counts and shares take in part of that weight.", "The empty d shell of Ba is projected on for the shares, and not for the counts.", "The d shells of Ba and La are wide enough to take in part of the neighbours' states, so their weight in the filled states can be too high.", "The f shell of La is empty in the free atom, so its count is mixed in from other states, and its weight in the filled states depends much on the projection.", "r²SCAN puts the empty f levels of La too low, so their share of the lowest empty states can be too high.", "These states are calculated without spin–orbit coupling, which would split Ba 5p.", "The remaining notes are on the crystal's structure and ground state.", "The gap of a halide in r²SCAN is typically 25 to 35% too narrow, by our tests."], "structure": {"cell": {"a": 7.348, "b": 11.025, "c": 4.44, "beta": 101.82}, "sites": [["Ba", "2a", 0, 0, 0], ["La", "4h", 0, 0.323, 0.5], ["F", "4g", 0, 0.2447, 0], ["F", "4i", 0.377, 0, 0.2043], ["F", "8j", 0.1862, 0.1358, 0.5663]], "relaxed_in": "r²SCAN", "starting_structure": "a calculated one, made by putting other elements into a structure from the Materials Project or the Crystallography Open Database and relaxing it with the learned potential PET-OMat"}, "values": {"filled_shells": {"Ba 5p": {"electrons_per_atom": 5.9, "centre_eV": -8.57, "lower_mark_eV": -8.6, "upper_mark_eV": -7.9}, "La 5d": {"electrons_per_atom": 0.9, "centre_eV": -1.93, "lower_mark_eV": -2.4, "upper_mark_eV": -1.0}, "La 4f": {"electrons_per_atom": 0.2, "centre_eV": -1.15, "lower_mark_eV": -2.0, "upper_mark_eV": -0.4}, "F 2p": {"electrons_per_atom": 5.6, "centre_eV": -1.15, "lower_mark_eV": -2.2, "upper_mark_eV": -0.3}}, "shares_within_0.3_eV_of_the_valence_band_top_percent": {"F 2p": 96, "La 4f": 1, "the rest": 2}, "shares_within_0.3_eV_of_the_conduction_band_bottom_percent": {"La 4f": 97, "La 5d": 1, "F 2p": 1}, "shares_of_the_highest_filled_state_percent": {"F 2p": 95, "La 4f": 1, "the rest": 4}, "shares_of_the_lowest_empty_state_percent": {"La 4f": 98, "La 5d": 1, "F 2p": 1}}, "ground_state": {"method": "r²SCAN", "program": "our DFT code", "energy_above_hull_meV_per_atom": 39, "magnetic_order": "none"}, "notes_on_the_results": {"notes": ["The highest energy at which Ba 5p holds most of the states is −8.45 eV, and the next band begins 5.80 eV above that."]}, "run_times": {"this_property": ["Our DFT code, r²SCAN single point with density of states, 2 runs (11 atoms, 96 k-points, 1,053-point k-mesh for the density of states): 16 to 24 s each on 16 vCPUs (AMD EPYC).", "Of these, the runs added for the analysis of the shells (methods run: r²SCAN) used 6.4 vCPU-minutes.", "Of these, the runs added for the analysis of the band edges (methods run: r²SCAN) used 4.3 vCPU-minutes.", "A calculation may also rest on runs that weren't added for it."]}}